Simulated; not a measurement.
{"formula": "Sr3Au7Ge4", "space_group": "Imm2", "property": "relaxed structure and formation energy", "method": {"name": "r²SCAN", "program": "dft", "known_error": "On alloys and other crystals with few anions or none in our tests, it missed measured formation enthalpies by 0.05 eV per atom and volumes by 1.5% on average. Its competing phases and elements may have used any of our builds. Put on one zero, their energies agreed within 0.13 meV per atom in nine of ten, but about one magnetic run in fifty ended in another state."}, "notes": ["A learned potential took the relaxation's first steps, and DFT finished it. No distortion of lower symmetry was looked for, except any that an order of spins or orbitals brings, so the crystal may be unstable against one.", "The values with spin–orbit coupling rest on a further run, with no atom moved. All the others leave it out.", "The hull is built from a list of measured and predicted phases of these elements, in the same method. Most of those were relaxed by a learned potential and then loosely by DFT, which in a few left the potential's cell as it was.", "In our tests the cohesive energies of 22 transition metals missed by 0.4 eV per atom on average, and a compound carries its elements' errors in proportion.", "The states at the Fermi level are averaged over about 0.1 eV.", "A label such as Sr1 counts that element's sites, in the structure's order.", "The formation energy is relative to fcc Sr (ferromagnetic in r²SCAN, unlike the real metal; the moments lower that metal by about 8 meV per Sr atom), fcc Au and diamond Ge.", "Our list of phases has no other structure of this formula, so none was compared."], "structure": {"cell": {"a": 4.467, "b": 13.599, "c": 9.785}, "sites": [["Sr", "2a", 0, 0, 0], ["Sr", "4d", 0, 0.3118, 0.0026], ["Au", "2a", 0, 0, 0.4968], ["Au", "2b", 0, 0.5, 0.2071], ["Au", "2b", 0, 0.5, 0.7973], ["Au", "4d", 0, 0.1312, 0.7384], ["Au", "4d", 0, 0.3395, 0.6186], ["Ge", "4d", 0, 0.1333, 0.2747], ["Ge", "4d", 0, 0.3205, 0.3547]], "relaxed_in": "r²SCAN", "before_relaxation": {"source": "a guess, made by putting other elements into another crystal's structure, and relaxing or resizing it with learned potentials", "space_group": "Imm2", "cell": {"a": 4.475, "b": 13.663, "c": 9.712}, "sites": [["Sr", "2a", 0, 0, 0], ["Sr", "4d", 0, 0.3111, 0.002], ["Au", "2a", 0, 0, 0.4944], ["Au", "2b", 0, 0.5, 0.2104], ["Au", "2b", 0, 0.5, 0.7964], ["Au", "4d", 0, 0.1323, 0.7374], ["Au", "4d", 0, 0.3407, 0.6188], ["Ge", "4d", 0, 0.1343, 0.272], ["Ge", "4d", 0, 0.3216, 0.3542]]}}, "values": {"formation_energy_eV_per_atom": -0.536, "energy_above_hull_meV_per_atom": 26, "cohesive_energy_eV_per_atom": 3.74, "band_gap_eV": 0.0, "states_at_fermi_level_per_eV_per_atom": 0.28, "unenhanced_sommerfeld_coefficient_mJ_per_K2_per_mol_of_atoms": 0.67, "density_g_per_cm3": 10.8, "volume_Å3_per_atom": 21.23, "magnetic_order": "none", "formation_energy_with_spin_orbit_eV_per_atom": -0.542, "band_gap_with_spin_orbit_eV": 0.0, "states_at_fermi_level_with_spin_orbit_per_eV_per_atom": 0.3, "dimensions_of_bonding": 3, "is_polar": true, "nearest_neighbours_Å": {"Au–Ge": 2.59, "Ge–Ge": 2.66, "Au–Au": 2.8, "Sr–Au": 3.12, "Sr–Ge": 3.21}, "neighbours": {"Sr1": "10 Au at 3.12 to 3.67 Å and 6 Ge (2 at 3.24 and 4 at 3.60 Å)", "Sr2": "6 Ge at 3.21 to 3.60 Å and 9 Au at 3.24 to 3.57 Å", "Au1": "2 Ge at 2.83 Å, 6 Au (2 at 2.96, 2 at 2.97 and 2 at 3.04 Å) and 4 Sr at 3.40 Å", "Au2": "2 Ge at 2.84 Å, 6 Au (4 at 2.88 and 2 at 3.04 Å) and 4 Sr (2 at 3.25 and 2 at 3.63 Å)", "Au3": "4 Au (2 at 2.80 and 2 at 2.97 Å), 4 Ge at 2.89 Å and 4 Sr (2 at 3.25 and 2 at 3.67 Å)", "Au4": "2 Ge at 2.59 Å (119° apart), 4 Au (2 at 2.88, 1 at 2.96 and 1 at 3.06 Å) and 4 Sr (1 at 3.12, 2 at 3.30 and 1 at 3.57 Å)", "Au5": "3 Ge (1 at 2.59 and 2 at 2.73 Å), 2 Au at 2.80 and 3.06 Å and 4 Sr (2 at 3.24 and 2 at 3.33 Å)", "Ge1": "1 Ge at 2.66 Å, 5 Au (2 at 2.73, 1 at 2.83 and 2 at 2.89 Å) and 4 Sr (3 at 3.24 and 1 at 3.60 Å)", "Ge2": "4 Au (3 at 2.59 and 1 at 2.84 Å), 1 Ge at 2.66 Å and 5 Sr (2 at 3.21, 1 at 3.45 and 2 at 3.60 Å)"}, "lowest_mixture_of_other_formulas": [{"formula": "SrAu3Ge", "space_group": "P4/nmm", "share_of_atoms": 0.536, "formation_energy_eV_per_atom": -0.554, "structure_is_from": "the Materials Project"}, {"formula": "SrAu2Ge2", "space_group": "I4/mmm", "share_of_atoms": 0.268, "formation_energy_eV_per_atom": -0.514, "structure_is_from": "the Materials Project"}, {"formula": "Sr3Au4Ge4", "space_group": "Immm", "share_of_atoms": 0.196, "formation_energy_eV_per_atom": -0.649, "structure_is_from": "OQMD"}], "energy_above_that_mixture_meV_per_atom": 26}, "notes_on_the_results": {"notes": ["The relaxed crystal is itself among the listed phases, one built by analogy with a form of Ca₃Au₇Ge₄.", "No lower state came from starting with parallel spins."]}, "run_times": {"relaxation_and_ground_state": ["The learned potential PET-MAD, first guess at the structure, which DFT may not use (14 atoms): 15 s on 4 vCPUs (AMD EPYC).", "r²SCAN single point, 2 runs (14 atoms): 39 s (135 k-points, light settings) and 50 s (45 k-points, spin-polarised) on 4 vCPUs (Intel Xeon).", "r²SCAN single point, 3 runs (14 atoms): from 18 s to 30 s (both of those: 135 k-points, spin-polarised, light settings) on 16 vCPUs (Intel Xeon), summing to 73 s.", "r²SCAN relaxation, 2 runs (14 atoms, 6 steps): 39 s (135 k-points) and 97 s (288 k-points) on 16 vCPUs (Intel Xeon).", "r²SCAN single point with band energies (14 atoms, 144 k-points, bands at 148 k-points): 60 s on 16 vCPUs (Intel Xeon).", "r²SCAN single point with density of states (14 atoms, 81 k-points, 648-point k-mesh for the density of states): 49 s on 16 vCPUs (Intel Xeon).", "r²SCAN+SOC single point with density of states (14 atoms, 81 k-points, 648-point k-mesh for the density of states): 1.9 min on 16 vCPUs (Intel Xeon).", "Together these used 2.0 vCPU-hours."]}}